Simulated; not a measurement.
{"formula": "Rb7NaZn2O6", "space_group": "P-1", "property": "band gap", "method": {"name": "HSE06, without phonons or spin–orbit coupling, but for the values that name the coupling", "program": "dft", "known_error": "In our tests on 31 oxides and halides of Zn, Cd, Ga, In, Ge, Sn or Sb, HSE06's gap was nearly always narrower than the measured one, by 0.55 eV on average."}, "notes": ["Coordinates of k are in the reciprocal axes of the conventional cell."], "structure": {"cell": {"a": 7.088, "b": 9.402, "c": 11.204, "alpha": 105.83, "beta": 91.97, "gamma": 108.87}, "sites": [["Rb", "2i", 0.0137, 0.3774, 0.3149], ["Rb", "2i", 0.0264, 0.0173, 0.3162], ["Rb", "2i", 0.0634, 0.8391, 0.022], ["Rb", "2i", 0.2854, 0.563, 0.0896], ["Rb", "2i", 0.4517, 0.1651, 0.5972], ["Rb", "2i", 0.4653, 0.9839, 0.8141], ["Rb", "2i", 0.473, 0.6346, 0.6313], ["Na", "2i", 0.1966, 0.3869, 0.7834], ["Zn", "2i", 0.0814, 0.7533, 0.438], ["Zn", "2i", 0.4115, 0.2528, 0.0584], ["O", "2i", 0.1537, 0.7461, 0.2748], ["O", "2i", 0.1986, 0.3272, 0.5531], ["O", "2i", 0.2224, 0.1778, 0.162], ["O", "2i", 0.2715, 0.8364, 0.5831], ["O", "2i", 0.3099, 0.6723, 0.8786], ["O", "2i", 0.3189, 0.2479, 0.8946]], "relaxed_in": "r²SCAN", "starting_structure": "a calculated one from the Materials Project"}, "values": {"band_gap_eV": 3.07, "gap_type": "indirect, but nearly direct", "valence_top_at": "zone-boundary point k = (0, 0, 0.5)", "conduction_bottom_at": "Γ", "least_direct_gap_eV": 3.08, "least_direct_gap_at": "Γ", "band_gap_with_spin_orbit_eV": 3.07}, "ground_state": {"method": "r²SCAN", "program": "dft", "energy_above_hull_meV_per_atom": 1, "band_gap_eV": 2.13, "magnetic_order": "none"}, "notes_on_the_results": {"notes": ["At their nearest, the two edges' k-points lie 0.29 Å⁻¹ apart.", "Spin–orbit coupling doesn't change the gap in r²SCAN on this structure, and so is taken not to change HSE06's."]}, "run_times": {"this_property": ["HSE06 single point with band energies (32 atoms, 18 k-points, bands at 7 k-points): 56 s on 32 vCPUs (AMD EPYC).", "r²SCAN+SOC single point with band energies (32 atoms, 18 k-points, with a search for the band edges over many further k-points): 52 s on 16 vCPUs (AMD EPYC).", "Together these used 44 vCPU-minutes.", "Of these, the runs added for a study of the band edges with spin–orbit coupling (methods run: r²SCAN+SOC) used 14 vCPU-minutes.", "A calculation may also rest on runs that weren't added for it."]}}